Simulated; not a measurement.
{"material": "ZrO2 with Ge on 6.25% of the cation sites, with the dopants in quasi-random arrangement 3, stress-free", "series": ["ZrO2 with 2 Ge on cation sites, in a cell of 32 formula units, stress-free: the dopants' arrangement changes", "ZrO2 with 2 X on cation sites, in a cell of 32 formula units, with the dopants in quasi-random arrangement 3, stress-free: the element X changes", "ZrO2 with n Ge on cation sites, in a cell of 32 formula units, with the dopants in quasi-random arrangement 3, stress-free: the number n changes"], "method": "Plane-wave PAW DFT in our DFT code, with static nuclei, in a neutral periodic cell of 32 formula units, Zr30Ge2O64. Structures were searched with the learned potential PET-MAD, which also proposed the steps, and relaxed on r²SCAN+rVV10's forces at the k-point (¼, ¼, ¼). Values in r²SCAN, PBEsol and LDA are each relaxed again in that functional, on its own lattice, and HSE06's are single points on the r²SCAN+rVV10 structures. Energies, gaps and charges are taken on four k-points that include Γ, after a search for lower electronic states, which also tries spin in the main method, and in the others if the gap is narrow. A gap is between the last filled and the first empty level there, a defect's included. The smooth cutoff is centred at 570 eV, or 510 eV in HSE06. The cell's edges are free and its angles held. The polar phase's long axis is a, its polar and spacer layers alternate along b, and its polar axis is c. Space groups are those of the pure oxides. The starting state was tested for a plateau by relaxing its atoms further, towards 0.001 eV/Å, and then its cell if they moved, and any fall of over 0.5 meV per formula unit was kept. The reversed states and any minimum on a route weren't tested so. The cations are in one fixed quasi-random arrangement. Coordinations are Hoppe's effective ones, with their weighted bond lengths. The dopants' and vacancies' sites aren't searched again in the reversed state, so it can differ in energy. Uniform reversal is a climbing elastic band on which the rows of anions along c are held in step, as is the ions' net shift along a and b. The atoms are otherwise free. A barrier is its top over the starting state. That top wasn't tested for a second unstable direction, so a lower way may lie beside it. The polarisation is half the charge that a reversal moves along c, by Berry phases. Those phases, and the images' and the reversed state's energies, are at (¼, ¼, ¼). The steepest slope is the field along c at which the band's own path would run downhill throughout. Nothing is relaxed in a field, so it only estimates the intrinsic coercive field. Real films switch by nuclei and moving walls, at lower fields. The free path holds no atoms, and its barrier depends on the cell's size. It was searched with PET-MAD, on which its way between the saddles rests. The other methods have only the saddle that is highest in the main one.", "known_errors": ["The checks against measurements give mean differences, for r²SCAN+rVV10 unless another method is named. Our marks were set beforehand. A value's is in brackets, and changes between compositions or stresses have to be within 50% of their size, with 80% going the right way.", "The polarisation by the tetragonal route, against spontaneous ones inferred from Y-doped HfO2 films: 12% off on 3 values (mark 20%). This met our marks.", "That polarisation, against √3 times the remanent one of (111) HfO2 films with Ce, Y or Zr: 2.1 times as large on 5 values (mark 20%); the changes are 46% off; 2 of 2 go the right way. This missed our marks. A remanent value counts only the part of a film that is polar and switches.", "The steepest slope of a uniform reversal's energy against its polarisation, on the route where it's least, against the coercive fields along c of (111) HfO2 films with Ce, Y or Zr: 7.7 times as large on 5 values (mark 50%). This missed our marks. Films switch by nuclei and moving walls.", "Barriers have no measured values. Other dopants weren't checked, nor the effects of vacancies or strain.", "VASP's r²SCAN+rVV10 differs by 4% on 22 barriers (of 74 meV per formula unit on average).", "In undoped crystals, on 24 barriers (of 106 meV per formula unit on average), the differences from the RPA are 5% for r²SCAN+rVV10, 7% for r²SCAN, 5% for PBEsol, 9% for LDA and 12% for HSE06.", "The free path is searched twice, the second time harder, and the lower sound one is kept. ", "Our DFT code warns that the Berry phases' mesh is coarse, but 2×2×4 k-points changed 15 polarisations by 0.3% at most.", "Another quasi-random arrangement of the dopants changed 48 uniform barriers by 11% on average, and 37 meV per formula unit at most."], "doubts": ["Some of these results are doubtful; see the notes after them."], "starting_state": {"r²SCAN+rVV10": {"a_b_c_A": [5.29, 5.039, 5.073], "volume_per_cation_site_A3": 33.8, "by_element": {"Ge": {"coordination": 5.6, "bond_A": 1.929, "bader_charge_e": 2.51}, "Zr": {"coordination": 6.5, "bond_A": 2.136, "bader_charge_e": 2.69}, "O": {"coordination": 3.2, "bond_A": 2.117, "bader_charge_e": -1.34}}, "mean_anion_shifts_from_fluorite_A": {"tetragonal_along_a": 0.383, "polar_along_c": 0.238, "antipolar_along_c": 0.261}}, "gap_eV": {"r²SCAN+rVV10": 4.28, "HSE06": 5.41}}, "uniform_reversal": {"by the tetragonal structure": {"motion": "The threefold oxygens go back through their fluorite sites, and the same layers end polar.", "barrier_meV_per_formula_unit": {"r²SCAN+rVV10": 10.7, "r²SCAN": 9.0, "PBEsol": 12.9, "LDA": 12.8, "HSE06": 8.6}, "polarisation_uC_per_cm2": {"r²SCAN+rVV10": 44.7, "r²SCAN": 42.1, "PBEsol": 46.0, "LDA": 48.5}, "steepest_slope_as_a_field_there_and_back_MV_per_cm": {"r²SCAN+rVV10": [10.1, 9.7], "r²SCAN": [8.9, 8.7], "PBEsol": [8.9, 8.9], "LDA": [12.0, 11.5]}, "reversed_state's_energy_meV_per_formula_unit": {"r²SCAN+rVV10": -0.3, "r²SCAN": 0.6, "PBEsol": 0.7, "LDA": 0.1}, "r²SCAN+rVV10": {"tetragonal_minimum": "yes", "note": "A structure on the way lies below both polar states, so they're only metastable against it.", "anions'_mean_travel_against_the_cations_A": 0.486, "effective_charge_of_an_anion_over_that_travel_e": -1.94, "images": {"charge_switched_uC_per_cm2": [0.0, 6.6, 14.6, 20.1, 26.2, 34.0, 43.9, 54.3, 63.5, 73.1, 78.6, 84.5, 89.3], "energy_meV_per_formula_unit": [0.0, 5.0, 10.7, 7.5, -2.5, -18.0, -26.4, -16.3, 2.4, 10.7, 8.5, 3.8, -0.3], "largest_force_left_eV_per_A": 0.04}}, "top": {"r²SCAN+rVV10": {"a_b_c_A": [5.28, 5.062, 5.077], "volume_per_cation_site_A3": 33.93, "by_element": {"Ge": {"coordination": 4.8, "bond_A": 1.871, "bader_charge_e": 2.5}, "Zr": {"coordination": 6.2, "bond_A": 2.128, "bader_charge_e": 2.69}, "O": {"coordination": 3.0, "bond_A": 2.103, "bader_charge_e": -1.34}}, "mean_anion_shifts_from_fluorite_A": {"tetragonal_along_a": 0.358, "polar_along_c": -0.155, "antipolar_along_c": -0.158}}, "gap_eV": {"r²SCAN+rVV10": 4.44, "HSE06": 5.57}}}, "with the layers changing roles": {"motion": "The spacer layers turn polar as the polar ones turn into spacers. Halfway is the Pbcn structure, or the tetragonal one where the antipolar shift vanishes.", "barrier_meV_per_formula_unit": {"r²SCAN+rVV10": 14.5, "r²SCAN": 13.5, "PBEsol": 16.7, "LDA": 14.8, "HSE06": 15.0}, "polarisation_uC_per_cm2": {"r²SCAN+rVV10": 43.6, "r²SCAN": 40.8, "PBEsol": 45.2, "LDA": 47.9}, "steepest_slope_as_a_field_there_and_back_MV_per_cm": {"r²SCAN+rVV10": [6.0, 7.7], "r²SCAN": [5.2, 7.4], "PBEsol": [6.2, 7.2], "LDA": [7.9, 7.8]}, "reversed_state's_energy_meV_per_formula_unit": {"r²SCAN+rVV10": -5.3, "r²SCAN": -5.4, "PBEsol": -4.5, "LDA": -4.3}, "antipolar_shift_near_halfway_A": {"r²SCAN+rVV10": 0.01, "r²SCAN": 0.01, "PBEsol": 0.01, "LDA": 0.01}, "r²SCAN+rVV10": {"note": "A structure on the way lies below both polar states, so they're only metastable against it.", "anions'_mean_travel_against_the_cations_A": 0.473, "effective_charge_of_an_anion_over_that_travel_e": -1.94, "images": {"charge_switched_uC_per_cm2": [0.0, 5.2, 10.5, 18.7, 22.5, 29.9, 38.3, 44.3, 52.7, 60.6, 68.7, 72.8, 77.4, 81.2, 87.2], "energy_meV_per_formula_unit": [0.0, 3.1, 9.4, 14.5, 13.5, 6.3, -3.9, -7.7, -3.8, 5.8, 11.4, 9.9, 4.3, -1.8, -5.3], "largest_force_left_eV_per_A": 0.07}}, "top": {"r²SCAN+rVV10": {"a_b_c_A": [5.266, 5.066, 5.073], "volume_per_cation_site_A3": 33.83, "by_element": {"Ge": {"coordination": 4.9, "bond_A": 1.889, "bader_charge_e": 2.5}, "Zr": {"coordination": 6.2, "bond_A": 2.127, "bader_charge_e": 2.69}, "O": {"coordination": 3.0, "bond_A": 2.104, "bader_charge_e": -1.34}}, "mean_anion_shifts_from_fluorite_A": {"tetragonal_along_a": 0.343, "polar_along_c": 0.13, "antipolar_along_c": 0.127}}, "gap_eV": {"r²SCAN+rVV10": 4.53, "HSE06": 5.66}}}, "across the cation planes": {"motion": "The threefold oxygens go on through a plane of cations, by the Pbcm structure. That moves charge the opposite way to the other two routes.", "barrier_meV_per_formula_unit": {"r²SCAN+rVV10": 131.4, "r²SCAN": 148.7, "PBEsol": 133.5, "LDA": 125.2, "HSE06": 171.3}, "polarisation_uC_per_cm2": {"r²SCAN+rVV10": 76.4, "r²SCAN": 78.6, "PBEsol": 75.3, "LDA": 74.7}, "steepest_slope_as_a_field_there_and_back_MV_per_cm": {"r²SCAN+rVV10": [16.4, 16.4], "r²SCAN": [17.5, 17.5], "PBEsol": [15.6, 15.5], "LDA": [15.4, 15.3]}, "reversed_state's_energy_meV_per_formula_unit": {"r²SCAN+rVV10": 0.0, "r²SCAN": 0.0, "PBEsol": 0.0, "LDA": 0.0}, "r²SCAN+rVV10": {"anions'_mean_travel_against_the_cations_A": 0.792, "effective_charge_of_an_anion_over_that_travel_e": -2.03, "images": {"charge_switched_uC_per_cm2": [0.0, 7.5, 19.4, 35.8, 55.6, 76.4, 97.1, 116.9, 133.3, 145.2, 152.7], "energy_meV_per_formula_unit": [0.0, 6.4, 36.0, 77.6, 112.5, 131.3, 112.7, 77.8, 36.1, 6.5, 0.0], "largest_force_left_eV_per_A": 0.04}}, "top": {"r²SCAN+rVV10": {"a_b_c_A": [5.266, 4.981, 4.98], "volume_per_cation_site_A3": 32.66, "by_element": {"Ge": {"coordination": 5.8, "bond_A": 1.944, "bader_charge_e": 2.49}, "Zr": {"coordination": 6.2, "bond_A": 2.129, "bader_charge_e": 2.67}, "O": {"coordination": 3.0, "bond_A": 2.099, "bader_charge_e": -1.33}}, "mean_anion_shifts_from_fluorite_A": {"tetragonal_along_a": 0.367, "polar_along_c": 0.623, "antipolar_along_c": 0.622}}, "gap_eV": {"r²SCAN+rVV10": 4.08, "HSE06": 5.21}}}}, "easiest_uniform_route": {"r²SCAN+rVV10": "by the tetragonal structure", "r²SCAN": "by the tetragonal structure", "PBEsol": "by the tetragonal structure", "LDA": "by the tetragonal structure or with the layers changing roles (within 2 meV)", "HSE06": "by the tetragonal structure"}, "lowest_free_path_found": {"search": "PET-MAD relaxed 14 paths, towards 3 reversed states. The one that was kept, by its r²SCAN+rVV10 top, began as the route by the tetragonal structure, taken as a moving front. It has 2 high summits in PET-MAD, of which r²SCAN+rVV10 refined 2.", "barrier_meV_per_formula_unit": {"r²SCAN+rVV10": 6.2, "r²SCAN": 4.8, "PBEsol": 8.7, "LDA": 8.3, "HSE06": 3.8}, "PET-MAD": {"deepest_well_on_the_way_under_both_polar_states_meV_per_formula_unit": 19}, "r²SCAN+rVV10": {"barrier_eV_per_cell": 0.2, "barrier_over_the_lowest_uniform_one": 0.58, "rows_of_oxygen_at_the_top": {"under a fifth of the way": 6, "on their way": 2, "over four fifths of the way": 0}}, "top": {"r²SCAN+rVV10": {"a_b_c_A": [5.279, 5.062, 5.079], "volume_per_cation_site_A3": 33.93, "by_element": {"Ge": {"coordination": 4.8, "bond_A": 1.864, "bader_charge_e": 2.51}, "Zr": {"coordination": 6.3, "bond_A": 2.13, "bader_charge_e": 2.69}, "O": {"coordination": 3.0, "bond_A": 2.103, "bader_charge_e": -1.34}}, "mean_anion_shifts_from_fluorite_A": {"tetragonal_along_a": 0.361, "polar_along_c": 0.168, "antipolar_along_c": 0.167}}, "gap_eV": {"r²SCAN+rVV10": 4.41, "HSE06": 5.54}}}, "changes": {"from": "ZrO2 with Ge on 6.25% of the cation sites, stress-free", "the barrier to uniform reversal by the tetragonal structure, in meV per formula unit": {"r²SCAN+rVV10": -8.5, "r²SCAN": -8.3, "PBEsol": -7.9, "LDA": -9.2, "HSE06": -8.3, "methods_agree_on_the_sign": "yes", "note": "The other case's record lists a doubt on this."}, "the barrier to uniform reversal with the layers changing roles, in meV per formula unit": {"r²SCAN+rVV10": 0.1, "PBEsol": 0.3, "LDA": 0.2, "HSE06": -0.1, "methods_agree_on_the_sign": "too close to tell among these, but there is no value in r²SCAN", "note": "The other case's record lists a doubt on this."}, "the barrier to uniform reversal across the cation planes, in meV per formula unit": {"r²SCAN+rVV10": -11.9, "r²SCAN": -12.1, "PBEsol": -9.7, "LDA": -9.7, "HSE06": -12.3, "methods_agree_on_the_sign": "yes"}, "the barrier on the lowest free path found, in meV per formula unit": {"r²SCAN+rVV10": 1.4, "r²SCAN": 0.2, "PBEsol": 1.0, "LDA": 2.8, "HSE06": -0.9, "methods_agree_on_the_sign": "too close to tell", "note": "The other case's record lists a doubt on this. The two paths lead to different reversed states, by different routes, which the methods can rank differently."}, "the polarisation that reverses by the tetragonal structure, in μC/cm²": {"r²SCAN+rVV10": 1.1, "r²SCAN": 1.4, "PBEsol": 0.7, "LDA": 0.5, "methods_agree_on_the_sign": "yes"}, "the polarisation that reverses across the cation planes, in μC/cm²": {"r²SCAN+rVV10": -0.6, "r²SCAN": -0.4, "PBEsol": -0.5, "LDA": -0.5, "methods_agree_on_the_sign": "yes"}}, "r²SCAN+rVV10_structure_at_the_top_by_the_tetragonal_structure": {"cell_A": [[10.56, 0.0, 0.0], [0.0, 10.125, 0.0], [0.0, 0.0, 10.154]], "fractional_positions": {"Ge": "0.9890 0.9995 0.0150; 0.2176 0.2551 0.5233", "Zr": "0.9883 0.0030 0.5232; 0.0059 0.2440 0.2711; 0.0105 0.2407 0.7810; 0.9933 0.5036 0.0236; 0.9904 0.5057 0.5230; 0.0019 0.7544 0.2625; 0.0110 0.7441 0.7780; 0.2599 0.0183 0.2905; 0.2668 0.0041 0.7744; 0.2417 0.2452 0.0337; 0.2536 0.5110 0.2743; 0.2579 0.4971 0.7742; 0.2450 0.7564 0.0215; 0.2315 0.7460 0.5236; 0.4867 0.0071 0.0331; 0.4943 0.0033 0.5297; 0.5125 0.2521 0.2803; 0.5102 0.2430 0.7769; 0.4857 0.5071 0.0280; 0.4871 0.4986 0.5231; 0.5072 0.7470 0.2813; 0.5056 0.7398 0.7765; 0.7580 0.9979 0.2734; 0.7590 0.0044 0.7772; 0.7388 0.2427 0.0220; 0.7418 0.2447 0.5247; 0.7619 0.5044 0.2757; 0.7608 0.5056 0.7757; 0.7357 0.7410 0.0256; 0.7378 0.7414 0.5294", "O": "0.1531 0.1341 0.1702; 0.1012 0.1261 0.4118; 0.1611 0.1296 0.6537; 0.0980 0.1005 0.9173; 0.0870 0.3696 0.1323; 0.1686 0.3601 0.3829; 0.0761 0.3525 0.6193; 0.1660 0.3456 0.8728; 0.1432 0.6331 0.1478; 0.0995 0.6198 0.3936; 0.1405 0.6127 0.6478; 0.1070 0.6071 0.8958; 0.0728 0.8727 0.1017; 0.1620 0.8623 0.3666; 0.0778 0.8578 0.6193; 0.1732 0.8447 0.8550; 0.3965 0.1413 0.1592; 0.3421 0.1537 0.4254; 0.4113 0.1098 0.6703; 0.3537 0.1342 0.9075; 0.3265 0.4043 0.1132; 0.4200 0.4094 0.3541; 0.3206 0.3721 0.6109; 0.4176 0.3950 0.8643; 0.3922 0.6426 0.1504; 0.3516 0.6426 0.4001; 0.3907 0.6192 0.6528; 0.3536 0.6314 0.9004; 0.3232 0.9066 0.1231; 0.4176 0.9059 0.3674; 0.3319 0.8837 0.6214; 0.4168 0.8870 0.8806; 0.6479 0.1132 0.1494; 0.6023 0.1165 0.4006; 0.6516 0.1123 0.6479; 0.6045 0.1090 0.9005; 0.5788 0.3527 0.1162; 0.6675 0.3587 0.3723; 0.5752 0.3478 0.6153; 0.6700 0.3532 0.8674; 0.6405 0.6097 0.1488; 0.6035 0.6144 0.4007; 0.6410 0.6087 0.6487; 0.6045 0.6101 0.8977; 0.5784 0.8554 0.1235; 0.6644 0.8577 0.3772; 0.5790 0.8496 0.6230; 0.6701 0.8505 0.8688; 0.9099 0.1087 0.1330; 0.8520 0.1400 0.3870; 0.8994 0.1356 0.6447; 0.8527 0.1438 0.8895; 0.8372 0.3757 0.1289; 0.9187 0.3963 0.3702; 0.8268 0.3973 0.6175; 0.9198 0.3965 0.8686; 0.8926 0.6235 0.1459; 0.8527 0.6412 0.3933; 0.8927 0.6371 0.6461; 0.8579 0.6403 0.8957; 0.8299 0.8703 0.1351; 0.9167 0.8987 0.3694; 0.8297 0.8932 0.6218; 0.9222 0.9033 0.8806"}}, "notes_on_the_results": {"doubts": ["In r²SCAN+rVV10 the band by the tetragonal structure passes through a structure 26 meV per formula unit below both polar states. The barrier that is given counts from the start, and the climb out of that structure is larger.", "In PET-MAD the free path passes through a structure 19 meV per formula unit below both polar states. The barrier that is given counts from the start, and the climb out of that structure is larger.", "On the free path HSE06 has only a point at the r²SCAN+rVV10 top, and is much lower there. Its own top may lie elsewhere on that path and be higher."]}, "run_times": ["tighter r²SCAN+rVV10 relaxations of the phases in our DFT code, 4 runs (96 atoms): 53 to 184 s each on 8 vCPUs (AMD EPYC, Intel Xeon).", "one route's r²SCAN+rVV10 relaxations and elastic bands in our DFT code, with starts and steps from PET-MAD, 3 runs (96 atoms): 1,123 to 3,397 s each on 8 vCPUs (Intel Xeon).", "a search for paths with PET-MAD, and its r²SCAN+rVV10 saddles in our DFT code, 2 runs (96 atoms): 810 to 1,117 s each on 16 vCPUs (AMD EPYC).", "r²SCAN+rVV10 single points in our DFT code, with a search for lower electronic states and Bader charges (96 atoms): 2,511 s on 8 vCPUs (Intel Xeon).", "the phases, bands and saddle relaxed again in r²SCAN, in our DFT code, with steps from PET-MAD (96 atoms): 2,138 s on 8 vCPUs (Intel Xeon).", "tighter r²SCAN relaxations of the phases in our DFT code (96 atoms): 198 s on 8 vCPUs (AMD EPYC).", "r²SCAN single points in our DFT code, with a search for lower electronic states (96 atoms): 661 s on 8 vCPUs (Intel Xeon).", "the phases, bands and saddle relaxed again in PBEsol, in our DFT code, with steps from PET-MAD (96 atoms): 919 s on 8 vCPUs (AMD EPYC).", "tighter PBEsol relaxations of the phases in our DFT code (96 atoms): 253 s on 8 vCPUs (Intel Xeon).", "PBEsol single points in our DFT code, with a search for lower electronic states (96 atoms): 119 s on 8 vCPUs (AMD EPYC).", "the phases, bands and saddle relaxed again in LDA, in our DFT code, with steps from PET-MAD (96 atoms): 1,254 s on 8 vCPUs (Intel Xeon).", "tighter LDA relaxations of the phases in our DFT code (96 atoms): 245 s on 8 vCPUs (Intel Xeon).", "LDA single points in our DFT code, with a search for lower electronic states (96 atoms): 113 s on 8 vCPUs (AMD EPYC).", "HSE06 single points in our DFT code, with a search for lower electronic states (96 atoms): 3,648 s on 16 vCPUs (Intel Xeon).", "r²SCAN+rVV10 single points in our DFT code, with a search for lower electronic states and Berry phases (96 atoms): 2,082 s on 8 vCPUs (Intel Xeon).", "r²SCAN single points in our DFT code, with a search for lower electronic states and Berry phases (96 atoms): 4,161 s on 8 vCPUs (Intel Xeon).", "PBEsol single points in our DFT code, with a search for lower electronic states and Berry phases (96 atoms): 424 s on 8 vCPUs (AMD EPYC).", "LDA single points in our DFT code, with a search for lower electronic states and Berry phases (96 atoms): 640 s on 8 vCPUs (Intel Xeon)."]}